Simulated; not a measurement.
{"formula": "Mn3(P2O7)2", "space_group": "P-1", "property": "refractive index and optical absorption", "method": {"name": "r²SCAN+U by independent particles, moved to HSE06's gap, without excitons, local fields, phonons or spin–orbit coupling", "program": "dft", "known_error": "We have no test on magnets, and in our tests on 54 other crystals with direct gaps over 1.2 eV, it missed the refractive index measured below the gap by 3% on average."}, "notes": ["Those differ slightly, which adds to the error of any difference between the runs, and can by itself fail a check.", "HSE06 can hold up moments and open a false gap in a compound that is really a metal, as many with one d electron or a mixed valence are.", "The onsets share the error of HSE06's gap. In our tests on 44 magnetic insulators of 3d metals, HSE06 missed the measured gap, mostly an edge of absorption, by 0.7 eV on average, and was usually too wide.", "Coordinates of k are in the reciprocal axes of the conventional cell.", "The remaining notes are on the crystal's structure and ground state.", "In our tests on oxides, the gap in r²SCAN with a U missed measured ones by 0.5 eV on average, and was about as often too wide as too narrow.", "r²SCAN+U can choose the wrong magnetic order, or give one to a crystal that really has none."], "caution": "Some of these results are doubtful; see the notes after them.", "values": {"refractive_index_at_long_wavelengths": 2.47, "electronic_permittivity": 6.08, "refractive_index_at_589_nm": 1.76, "refractive_index_at_589_nm_by_polarisation": {"at 29° from c": 1.51, "at 43° from a": 1.57, "at 32° from b": 2.13}, "birefringence_at_long_wavelengths": 1.727, "birefringence_at_589_nm": 0.622, "abbe_number": null, "onset_of_direct_absorption_at_1_per_μm_eV": 0.66, "onset_above_band_gap_eV": 0.19, "onset_of_direct_absorption_at_10_per_μm_eV": 0.67, "direct_absorption_at_589_nm_per_μm": 3.5, "efficiency_of_an_ideal_solar_cell_0.5_μm_thick_by_direct_absorption_percent": 11.2}, "structure": {"cell": {"a": 5.995, "b": 6.58, "c": 7.564, "alpha": 79.73, "beta": 73.62, "gamma": 74.79}, "sites": [["Mn", "1a", 0, 0, 0], ["Mn", "2i", 0.2467, 0.4675, 0.3378], ["P", "2i", 0.212, 0.6982, 0.6875], ["P", "2i", 0.3661, 0.3031, 0.9309], ["O", "2i", 0.061, 0.9019, 0.7644], ["O", "2i", 0.0811, 0.6141, 0.5734], ["O", "2i", 0.2161, 0.5353, 0.8713], ["O", "2i", 0.2458, 0.1468, 0.8872], ["O", "2i", 0.3367, 0.2964, 0.1358], ["O", "2i", 0.3771, 0.7165, 0.18], ["O", "2i", 0.46, 0.7008, 0.5747]], "relaxed_in": "r²SCAN+U (U = 1.7 eV on Mn)", "starting_structure": "a calculated one from the Materials Project"}, "ground_state": {"method": "r²SCAN+U", "program": "dft", "energy_above_hull_meV_per_atom": 60, "magnetic_order": "ferromagnetic", "kind_of_order_is_decided_in_this_method": false}, "notes_on_the_results": {"notes": ["Every transition is moved up by 0.39 eV, which makes the least direct gap 0.66 eV, as in HSE06. The band gap in HSE06 is 0.47 eV, and without phonons nothing is absorbed between the two.", "The transition across r²SCAN+U's least direct gap, at the zone-boundary point k = (0, 0, 0.5), is weak: its Kane energy 2|p|²/m is 0.21 eV, as a mean over polarisations. No transition at that point up to 3.0 eV higher has a mean Kane energy of 1 eV. But absorption is strong just above that gap, so the transition across the least direct gap doesn't describe the edge.", "Some polarisation reaches 1 per μm at 0.66 eV, and each has done so by 1.53 eV. But they don't all reach it at once until 1.98 eV.", "Up to 8 eV, the mean ε₂, smoothed, has 5 peaks, of which the lowest in energy and the most prominent are 0.76 at 1.5 eV, 1.7 at 2.7 eV, 0.91 at 3.7 eV and 1.3 at 6.4 eV.", "Light of 589 nm lies above the direct gap, so the index there is the real part of a complex one, which we haven't tested and which can change fast with the wavelength. The mean index rises by 0.1381 from 656 to 486 nm, for an Abbe number of 5.5, which doesn't count, since the crystal absorbs at or near those wavelengths.", "Sunlight (AM1.5G) offers 66.8 mA/cm² above the band gap of 0.47 eV, of which a film 500 nm thick on a mirror, with no reflection at its front, absorbs 57.8 by direct transitions. With only the radiative loss of a perfect absorber with that gap, a film's efficiency would be 11.2%. That is as uncertain as the absorption near the edge.", "The shift exceeds the gap that it corrects, so the strength of the absorption near the edge is uncertain. Where that absorption is strong, the index is uncertain too, even at long wavelengths. In a magnet one shift for all transitions is crude, and those within an ion's own shell, which colour many such crystals, are missing.", "The remaining notes are on the crystal's structure and ground state.", "Another structure of this formula, one from the Materials Project in space group P2_1/c, lies 36 meV per atom below the crystal.", "The magnetic order is undecided, since the lowest states are too close to rank with confidence.", "The gap depends on the order: in r²SCAN+U and on the same k-points, another state, with opposed spins and no net moment, has a gap of 0.27 eV."]}, "run_times": {"this_property": ["HSE06 single point with band energies, 2 runs (21 atoms, 32 k-points, spin-polarised): 65 s (bands at 7 k-points) and 74 s (bands at 9 k-points) on 16 vCPUs (AMD EPYC).", "PBEsol+U single point, 2 runs (21 atoms, 12 k-points, spin-polarised): 9 to 11 s each on 4 vCPUs (AMD EPYC).", "PBEsol+U search for the lowest filling of the orbitals (21 atoms, 12 k-points, spin-polarised, light settings): 17 s on 4 vCPUs (AMD EPYC).", "HSE06 single point with band energies (21 atoms, 32 k-points, bands at 9 k-points, spin-polarised): 7.4 min on 16 vCPUs (AMD EPYC).", "r²SCAN+U single point with independent-particle optics, 2 runs (21 atoms, 384 k-points, spin-polarised): 2.8 min (1 k-point for the optics, 40 empty bands) and 72 min (76 empty bands) on 16 vCPUs (AMD EPYC).", "Together these used 23 vCPU-hours."]}}